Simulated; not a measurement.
{"formula": "Cu2MgO3", "space_group": "Pmmn", "property": "surface energy and band edges", "of": {"face": "(0 0 1)", "termination": "Mg, with O at 0.30 Å and 2 Cu at 1.45 Å beneath it as cut"}, "method": {"name": "r²SCAN on a slab, with HSE06 for the band edges that are marked so", "program": "dft", "known_error": "Magnets with a gap are untested, and on ten faces of other crystals ionisation energies were on average 0.8 eV too low in r²SCAN and 0.4 eV off in HSE06, and up to 1.7 and 1.1 too low."}, "notes": ["The slab was started in the crystal's magnetic order, and no other was tried at the face.", "The band edges are the crystal's own, and leave out the face's states in the gap.", "The moments are sizes, for each element's outermost atoms, however deep those lie. Each is within a sphere whose radius is about 0.4 of its atom's shortest bond, so a change in that bond at the face changes the value by that alone.", "The cut isn't flat, but goes round some atoms.", "The cut breaks 10.7 Mg–O (2.12 Å) bonds per nm², besides 10.7 Cu–O (2.55 Å) contacts, for the two new faces together.", "The slab's atoms weren't shaken in DFT, so any distortion that orders the orbitals at the face may have been missed. In our tests with a U on six faces whose ions have a choice of orbitals, shaking lowered two surface energies, by 12 and 23%.", "The slab is bare and stoichiometric. A learned potential (PET-OMat) chose its cut and starting positions, from which r²SCAN relaxed it, with its middle held. A reconstruction may have been missed.", "The remaining notes are on the crystal's structure and ground state.", "r²SCAN can choose the wrong magnetic order, or give one to a crystal that really has none."], "caution": "The crystal's structure or ground state is in some doubt; see the notes after the results.", "structure": {"origin_choice": 2, "cell": {"a": 4.001, "b": 9.381, "c": 3.184}, "sites": [["Cu", "4e", 0.25, 0.5867, 0.1652], ["Mg", "2a", 0.25, 0.25, 0.3809], ["O", "2b", 0.25, 0.75, 0.5238], ["O", "4e", 0.25, 0.0969, 0.8892]], "relaxed_in": "r²SCAN", "starting_structure": "a measured one from the Crystallography Open Database", "slab": {"atoms": 144, "thickness_A": 19.1, "surface_cell": {"a": 8.0, "b": 10.2, "gamma": 66.9}}}, "values": {"surface_energy_J_per_m2": 0.82, "ionisation_energy_eV": 3.66, "electron_affinity_eV": 2.33, "ionisation_energy_hse06_eV": 4.62, "electron_affinity_hse06_eV": 1.05, "gap_at_face_eV": 0.91, "empty_surface_states_below_conduction_bottom_eV": 0.42, "tensile_surface_stress_averaged_over_directions_N_per_m": 0.9, "outer_atoms_move_out_from_slab_middle_A": {"Mg": -0.27}, "moment_within_spheres_of_topmost_atoms_μB": {"Cu": 0.56}, "their_moment_within_spheres_in_the_crystal_μB": {"Cu": 0.56}}, "ground_state": {"method": "r²SCAN", "program": "dft", "energy_above_hull_meV_per_atom": 35, "magnetic_order": "antiferromagnetic"}, "notes_on_the_results": {"notes": ["The remaining notes are on the crystal's structure and ground state.", "Without a U, the gap in r²SCAN of a compound with moments on an open d shell can be several times too narrow."]}, "run_times": {"this_property": ["The learned potential PET-OMat, first guess at the structure, which DFT may not use (24 atoms): 12 s on 4 vCPUs (Intel Xeon).", "The learned potential PET-OMat, screening and relaxations of candidate slabs, 4 runs: from 43 s (at most 96 atoms, 1 face) to 3.1 min (at most 96 atoms, 8 faces) on 16 vCPUs (Intel Xeon), summing to 8.1 min.", "r²SCAN relaxation in a fixed cell, 6 runs (spin-polarised, cell with vacuum): from 7.0 min (72 atoms, 6 k-points, 7 steps) to 44 min (144 atoms, 6 k-points, 4 steps) on 16 vCPUs (AMD EPYC), summing to 2.2 h.", "r²SCAN single point, 11 runs (spin-polarised): from 17 s (24 atoms, 162 k-points) to 32 min (144 atoms, 12 k-points, cell with vacuum) on 16 vCPUs, summing to 91 min.", "r²SCAN single point (144 atoms, 12 k-points, spin-polarised, cell with vacuum): 6.6 min on 32 vCPUs (AMD EPYC).", "r²SCAN single point with band energies, 2 runs (bands at 17 k-points, spin-polarised, cell with vacuum): 45 min (120 atoms, 18 k-points) and 53 min (144 atoms, 12 k-points) on 16 vCPUs.", "r²SCAN single point with band energies (24 atoms, 36 k-points, bands at 1 k-point, spin-polarised): 26 s on 4 vCPUs (AMD EPYC).", "r²SCAN single point with band energies (144 atoms, 12 k-points, bands at 17 k-points, spin-polarised, cell with vacuum): 28 min on 32 vCPUs (AMD EPYC).", "HSE06 single point with band energies (24 atoms, 36 k-points, bands at 7 k-points, spin-polarised): 2.0 h on 16 vCPUs (Intel Xeon).", "HSE06 single point, 2 runs (spin-polarised, cell with vacuum): 80 min (72 atoms, 6 k-points) and 2.6 h (96 atoms, 4 k-points) on 32 vCPUs.", "HSE06 single point, with its SCF unconverged (96 atoms, 4 k-points, spin-polarised, cell with vacuum): 35 min on 32 vCPUs (Intel Xeon).", "HSE06 single point, unfinished (96 atoms, 4 k-points, spin-polarised, cell with vacuum): 13 h on 32 vCPUs (AMD EPYC).", "Together these used 684 vCPU-hours.", "These runs were for 3 cuts of its faces together."]}}